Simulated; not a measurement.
{"material": "VP on GaAs(001)", "family": "metallic compounds on III–V and II–VI semiconductors", "design": {"semiconductor": "GaAs", "face": "(001)", "contact": "VP"}, "name": "VP on GaAs(001)", "semiconductor": "GaAs", "semiconductor_face": "(001)", "contact": "VP", "contact_structure": "relaxed from COD 1539250", "contact_space_group": "P6_3/mmc", "spin": "none, so any magnetic order is left out", "terminating_element": null, "segregated_element": null, "method": "Periodic cells of alternating semiconductor and contact, each with two interfaces and its own orientation of the contact, which takes the strain. The learned potential PET-MAD chose each cell's endings and arrangement. Our DFT code then relaxed all but the semiconductor's middle in r²SCAN (PAW, 480 eV). A barrier joins r²SCAN's Fermi level to the bulk's HSE06 band edges through the electrostatic potential in that middle, with spin–orbit coupling in the valence edge. It and the interface energy are means of the cell's two interfaces. The interface energy is against the bulk semiconductor and the strained contact, whose strain energy is the learned potential's, at the chemical potentials given, which are in the middle of any range that is left free, and against the pure element for any added atoms. That with no reservoir has each cell at the potentials that favour it least, of those that the two crystals allow. A relaxation has settled once its forces are under 0.12 eV/Å and the next step promises under 0.03 eV, or once they are under 0.35 eV/Å and two steps have gained under 0.03 eV.", "check_against_measurements": {"summary": "This method failed its comparison with measurements on such contacts. Against 47 published barriers of cleanly laid contacts on III–V crystals, nearly all pure metals and two on an antimony-covered face, it was 0.30 eV off (root mean square), and 0.19 eV too low on average. The difference between two contacts on one crystal was 0.22 eV off, which is worse than the 0.17 eV of predicting none, though the difference between two semiconductors under one metal did beat that. These compounds, the ordered alloys and interface energies are unchecked. So these values are this method's, and aren't known to be a real contact's.", "properties": {}}, "notes": ["arsenic's chemical potential is against its layers as r²SCAN relaxed them, which lie much further apart than in grey arsenic", "every interface is clean and at 0 K; the search lets the outer 3 to 4 Å of each crystal mix, which for a reactive metal can take up most or all of the contact, as that may be only 11 Å thick", "the search is short and can miss the lowest arrangement, and the barriers have no image lowering or band bending", "the k-mesh is shifted to leave out the zone's centre, so states at a band's very edge aren't sampled; a negative barrier means that the Fermi level lies in the band, and its size is rough", "VASP supplied the band edges' small steps from the k-mesh to the true extrema, and the spin–orbit shift"], "caution": "Some of these results are doubtful; see the notes after them.", "electron_barrier_eV": 0.62, "hole_barrier_eV": 0.61, "hse06_band_gap_eV": 1.23, "interface_energy_J_per_m2": 1.77, "interface_energy_with_no_reservoir_J_per_m2": 2.57, "values_are": "means over the cells", "cells_without_a_result": 0, "barrier_standard_error_eV": 0.1, "barrier_standard_error_is": "from the 0.14 eV by which such a contact's cells usually scatter", "chemical_potentials_against_the_elements_eV": {"Ga": -0.45, "As": -0.45, "V": -0.89, "P": -0.89}, "cells": [{"contact_face": "(10-10)", "contact_strains_percent": [2.4, 0.7], "area_angstrom2": 80.4, "formula": "As45Ga40P36V40", "electron_barrier_eV": 0.66, "hole_barrier_eV": 0.57, "interface_energy_J_per_m2": 1.67, "rough_electron_barriers_at_the_semiconductors_upper_and_lower_faces_from_the_field_in_its_middle_eV": [0.53, 0.78], "k_mesh": [4, 4, 1], "largest_force_eV_per_angstrom": 0.048, "relaxation_settled": true, "thickest_mixed_layer_angstrom": 0.0, "contact_atoms": 76, "contact_atoms_over_3.6_angstrom_from_the_semiconductors": 43, "structure_from_the_learned_potential": {"lattice_angstrom": [[4.01, 8.019, 0.0], [-8.019, 4.01, 0.0], [-1.186, -2.075, 36.975]], "species": ["P", "P", "P", "P", "P", "P", "P", "P", "V", "V", "V", "V", "V", "V", "V", "V", "P", "P", "As", "As", "As", "As", "As", "Ga", "Ga", "Ga", "Ga", "Ga", "As", "As", "As", "As", "As", "Ga", "Ga", "Ga", "Ga", "Ga", "As", "As", "As", "As", "As", "Ga", "Ga", "Ga", "Ga", "Ga", "As", "As", "As", "As", "As", "Ga", "Ga", "Ga", "Ga", "Ga", "As", "As", "As", "As", "As", "Ga", "Ga", "Ga", "Ga", "Ga", "As", "As", "As", "As", "As", "Ga", "Ga", "Ga", "Ga", "Ga", "As", "As", "As", "As", "As", "Ga", "Ga", "Ga", "Ga", "Ga", "As", "As", "As", "As", "As", "Ga", "Ga", "Ga", "Ga", "Ga", "As", "As", "As", "As", "As", "P", "P", "V", "V", "V", "V", "V", "V", "V", "V", "P", "P", "P", "P", "P", "P", "P", "P", "V", "V", "V", "V", "V", "V", "V", "V", "P", "P", "P", "P", "P", "P", "P", "P", "V", "V", "V", "V", "V", "V", "V", "V", "P", "P", "P", "P", "P", "P", "P", "P", "V", "V", "V", "V", "V", "V", "V", "V"], "cartesian_positions_angstrom": [[-0.426, 0.564, -14.815], [0.556, 7.548, -14.8], [-5.449, 5.548, -14.762], [-2.445, 6.569, -14.746], [0.071, 4.06, -13.966], [-1.944, 10.065, -13.828], [-5.035, 9.066, -13.806], [-2.861, 3.064, -13.803], [0.1, 9.075, -13.114], [-3.959, 11.1, -13.098], [-3.042, 8.096, -13.045], [-4.9, 4.028, -13.033], [-1.883, 5.094, -13.036], [-6.02, 7.002, -13.035], [-0.864, 1.984, -12.984], [1.02, 6.124, -12.971], [2.081, 8.078, -12.187], [-6.901, 4.997, -11.988], [-0.984, 7.158, -11.847], [-3.955, 6.05, -11.679], [0.056, 4.063, -11.554], [-3.736, 9.606, -11.131], [-4.232, 2.502, -11.122], [2.018, 5.95, -10.24], [-1.988, 2.012, -10.25], [-5.947, 5.892, -9.962], [-2.106, 6.094, -9.874], [-1.98, 10.028, -9.585], [1.999, 8.001, -8.706], [1.96, 3.984, -8.621], [-1.944, 3.984, -8.607], [-5.992, 4.054, -8.342], [-2.027, 7.982, -8.328], [0.01, 4.006, -7.133], [3.918, 8.053, -7.112], [0.091, 7.98, -7.101], [-3.908, 4.014, -7.072], [-4.113, 8.011, -7.068], [-3.983, 1.985, -5.685], [-4.008, 6.011, -5.651], [-4.038, 10.042, -5.686], [-0.025, 2.021, -5.677], [0.027, 5.989, -5.675], [2.005, 6.015, -4.253], [-2.005, 2.005, -4.253], [-2.005, 6.015, -4.253], [-2.005, 10.024, -4.253], [-6.015, 6.015, -4.253], [2.005, 8.019, -2.835], [-2.005, 4.01, -2.835], [-2.005, 8.019, -2.835], [-6.015, 4.01, -2.835], [2.005, 4.01, -2.835], [-4.01, 8.019, -1.418], [4.01, 8.019, -1.418], [0.0, 4.01, -1.418], [0.0, 8.019, -1.418], [-4.01, 4.01, -1.418], [-4.01, 10.024, 0.0], [0.0, 2.005, 0.0], [0.0, 6.015, 0.0], [-4.01, 2.005, 0.0], [-4.01, 6.015, 0.0], [-2.005, 6.015, 1.418], [-2.005, 10.024, 1.418], [-6.015, 6.015, 1.418], [2.005, 6.015, 1.418], [-2.005, 2.005, 1.418], [-2.005, 8.019, 2.835], [-6.015, 4.01, 2.835], [2.005, 4.01, 2.835], [2.005, 8.019, 2.835], [-2.005, 4.01, 2.835], [0.0, 4.01, 4.253], [0.0, 8.019, 4.253], [-4.01, 4.01, 4.253], [-4.01, 8.019, 4.253], [0.0, 0.0, 4.253], [0.034, 6.003, 5.677], [-4.0, 2.016, 5.655], [-4.012, 6.011, 5.705], [-4.06, 10.027, 5.697], [-0.017, 2.002, 5.656], [-2.011, 10.118, 7.022], [-1.954, 5.977, 7.082], [-2.011, 1.928, 7.082], [-6.058, 6.061, 7.088], [1.973, 5.985, 7.201], [-1.898, 8.096, 8.351], [-1.924, 3.891, 8.494], [-6.132, 4.088, 8.52], [2.012, 8.009, 8.632], [1.965, 3.961, 8.656], [-3.994, 4.315, 9.669], [-3.844, 8.117, 9.75], [-0.041, 8.035, 9.974], [-0.051, 3.736, 10.194], [3.944, 7.982, 10.192], [-3.213, 6.212, 11.127], [-0.747, 5.922, 11.174], [-3.856, 9.847, 11.424], [-5.041, 3.803, 11.863], [-1.023, 1.9, 11.952], [-0.198, 8.859, 12.232], [-6.047, 7.11, 12.337], [-0.073, 3.986, 13.168], [-7.011, 5.065, 13.271], [-2.09, 10.048, 13.282], [-3.184, 2.867, 13.307], [-4.26, 5.848, 13.334], [-5.155, 9.017, 13.377], [1.843, 8.074, 13.391], [-1.066, 6.934, 13.413], [-2.154, 4.908, 14.023], [-4.122, 11.086, 14.068], [0.915, 5.997, 14.085], [-5.146, 3.933, 14.33], [0.396, 2.516, 14.998], [-1.647, 8.504, 15.01], [-4.619, 7.483, 15.015], [-2.645, 1.478, 15.081], [0.364, 7.48, 15.938], [-2.622, 6.45, 15.884], [-0.608, 0.498, 15.922], [-5.65, 5.512, 15.995], [1.394, 4.496, 15.958], [-1.622, 3.481, 15.918], [-3.638, 9.525, 15.894], [-4.638, 2.442, 16.012], [2.39, 6.504, 16.81], [-0.628, 5.475, 16.803], [-6.653, 3.484, 16.833], [-3.62, 4.482, 16.827], [-0.118, 8.972, 17.762], [-3.126, 7.989, 17.694], [-1.124, 1.987, 17.727], [-6.137, 7.011, 17.754], [-1.132, 6.982, 18.617], [-4.133, 5.993, 18.619], [1.891, 7.991, 18.624], [-7.136, 4.994, 18.622], [-0.125, 3.993, 18.62], [-3.134, 2.977, 18.628], [-5.123, 9.003, 18.616], [-2.124, 9.989, 18.622], [0.882, 5.991, 19.51], [-2.137, 4.993, 19.503], [-4.118, 10.995, 19.498], [-5.134, 3.984, 19.534], [-1.616, 8.493, 20.428], [-4.639, 7.492, 20.426], [-2.626, 1.473, 20.42], [0.381, 2.492, 20.416], [-2.636, 6.498, 21.306], [-5.652, 5.498, 21.334], [0.389, 7.499, 21.308], [-0.601, 0.467, 21.282], [-1.643, 3.495, 21.291], [-4.616, 2.47, 21.334], [1.377, 4.484, 21.306], [-3.619, 9.487, 21.3]]}, "structure_relaxed_in_r2scan": {"lattice_angstrom": [[4.01, 8.019, 0.0], [-8.019, 4.01, 0.0], [-1.186, -2.08, 36.96]], "species": ["P", "P", "P", "P", "P", "P", "P", "P", "V", "V", "V", "V", "V", "V", "V", "V", "P", "P", "As", "As", "As", "As", "As", "Ga", "Ga", "Ga", "Ga", "Ga", "As", "As", "As", "As", "As", "Ga", "Ga", "Ga", "Ga", "Ga", "As", "As", "As", "As", "As", "Ga", "Ga", "Ga", "Ga", "Ga", "As", "As", "As", "As", "As", "Ga", "Ga", "Ga", "Ga", "Ga", "As", "As", "As", "As", "As", "Ga", "Ga", "Ga", "Ga", "Ga", "As", "As", "As", "As", "As", "Ga", "Ga", "Ga", "Ga", "Ga", "As", "As", "As", "As", "As", "Ga", "Ga", "Ga", "Ga", "Ga", "As", "As", "As", "As", "As", "Ga", "Ga", "Ga", "Ga", "Ga", "As", "As", "As", "As", "As", "P", "P", "V", "V", "V", "V", "V", "V", "V", "V", "P", "P", "P", "P", "P", "P", "P", "P", "V", "V", "V", "V", "V", "V", "V", "V", "P", "P", "P", "P", "P", "P", "P", "P", "V", "V", "V", "V", "V", "V", "V", "V", "P", "P", "P", "P", "P", "P", "P", "P", "V", "V", "V", "V", "V", "V", "V", "V"], "cartesian_positions_angstrom": [[-0.426, 0.561, -14.834], [0.564, 7.544, -14.821], [-5.445, 5.554, -14.764], [-2.443, 6.563, -14.755], [0.072, 4.056, -13.98], [-1.942, 10.06, -13.884], [-5.024, 9.071, -13.842], [-2.868, 3.052, -13.839], [0.078, 9.064, -13.119], [-3.924, 11.108, -13.089], [-3.055, 8.098, -13.057], [-4.89, 4.015, -13.051], [-1.885, 5.073, -13.048], [-6.013, 7.021, -13.04], [-0.876, 1.972, -12.997], [1.043, 6.135, -12.982], [2.081, 8.079, -12.207], [-6.874, 4.988, -12.002], [-1.002, 7.159, -11.847], [-3.943, 6.046, -11.714], [0.053, 4.06, -11.584], [-3.752, 9.59, -11.122], [-4.218, 2.507, -11.113], [2.037, 6.003, -10.219], [-2.018, 1.994, -10.203], [-5.992, 5.898, -9.966], [-2.087, 6.103, -9.864], [-1.98, 10.031, -9.6], [2.0, 8.008, -8.649], [1.956, 3.999, -8.618], [-1.948, 3.991, -8.583], [-5.999, 4.061, -8.343], [-2.031, 7.99, -8.315], [0.014, 4.01, -7.119], [3.927, 8.06, -7.09], [0.08, 7.979, -7.081], [-3.923, 4.016, -7.068], [-4.115, 8.02, -7.065], [-3.991, 1.988, -5.677], [-4.01, 6.017, -5.651], [-4.033, 10.046, -5.677], [-0.02, 2.028, -5.664], [0.023, 5.99, -5.662], [2.005, 6.015, -4.253], [-2.005, 2.005, -4.253], [-2.005, 6.015, -4.253], [-2.005, 10.024, -4.253], [-6.015, 6.015, -4.253], [2.005, 8.019, -2.835], [-2.005, 4.01, -2.835], [-2.005, 8.019, -2.835], [-6.015, 4.01, -2.835], [2.005, 4.01, -2.835], [-4.01, 8.019, -1.418], [4.01, 8.019, -1.418], [0.0, 4.01, -1.418], [0.0, 8.019, -1.418], [-4.01, 4.01, -1.418], [-4.01, 10.024, 0.0], [0.0, 2.005, 0.0], [0.0, 6.015, 0.0], [-4.01, 2.005, 0.0], [-4.01, 6.015, 0.0], [-2.005, 6.015, 1.418], [-2.005, 10.024, 1.418], [-6.015, 6.015, 1.418], [2.005, 6.015, 1.418], [-2.005, 2.005, 1.418], [-2.005, 8.019, 2.835], [-6.015, 4.01, 2.835], [2.005, 4.01, 2.835], [2.005, 8.019, 2.835], [-2.005, 4.01, 2.835], [0.0, 4.01, 4.253], [0.0, 8.019, 4.253], [-4.01, 4.01, 4.253], [-4.01, 8.019, 4.253], [0.0, 0.0, 4.253], [0.028, 6.005, 5.678], [-4.011, 2.019, 5.644], [-4.01, 6.015, 5.7], [-4.06, 10.026, 5.694], [-0.021, 2.004, 5.649], [-2.013, 10.127, 7.026], [-1.961, 6.002, 7.09], [-2.023, 1.925, 7.062], [-6.058, 6.066, 7.075], [1.97, 5.975, 7.194], [-1.906, 8.12, 8.37], [-1.932, 3.894, 8.471], [-6.128, 4.103, 8.51], [1.993, 8.008, 8.597], [1.963, 3.95, 8.648], [-3.986, 4.328, 9.676], [-3.861, 8.153, 9.777], [-0.034, 8.038, 9.989], [-0.078, 3.732, 10.17], [3.917, 8.034, 10.164], [-3.16, 6.242, 11.124], [-0.72, 5.915, 11.16], [-3.919, 9.92, 11.407], [-5.027, 3.814, 11.862], [-0.95, 1.859, 11.936], [-0.195, 8.844, 12.247], [-6.012, 7.112, 12.416], [-0.036, 3.989, 13.13], [-6.941, 5.041, 13.307], [-2.062, 10.054, 13.304], [-3.157, 2.887, 13.309], [-4.232, 5.816, 13.313], [-5.176, 9.042, 13.381], [1.886, 8.052, 13.369], [-1.089, 6.946, 13.416], [-2.14, 4.915, 14.048], [-4.086, 11.071, 14.104], [0.9, 6.01, 14.08], [-5.106, 3.914, 14.321], [0.402, 2.509, 15.006], [-1.632, 8.504, 15.034], [-4.627, 7.479, 15.004], [-2.621, 1.463, 15.065], [0.37, 7.481, 15.927], [-2.627, 6.464, 15.866], [-0.598, 0.486, 15.915], [-5.632, 5.494, 15.976], [1.388, 4.491, 15.94], [-1.607, 3.48, 15.898], [-3.64, 9.509, 15.897], [-4.616, 2.446, 15.998], [2.39, 6.496, 16.808], [-0.614, 5.466, 16.794], [-6.642, 3.478, 16.833], [-3.612, 4.477, 16.83], [-0.116, 8.972, 17.751], [-3.121, 7.985, 17.689], [-1.12, 1.981, 17.715], [-6.131, 7.0, 17.729], [-1.125, 6.976, 18.596], [-4.123, 5.984, 18.602], [1.898, 7.989, 18.605], [-7.129, 4.986, 18.613], [-0.126, 3.984, 18.602], [-3.134, 2.971, 18.621], [-5.118, 8.996, 18.59], [-2.122, 9.988, 18.616], [0.888, 5.983, 19.479], [-2.13, 4.979, 19.487], [-4.117, 11.0, 19.485], [-5.13, 3.98, 19.519], [-1.612, 8.482, 20.403], [-4.632, 7.488, 20.398], [-2.624, 1.463, 20.401], [0.387, 2.488, 20.393], [-2.631, 6.488, 21.281], [-5.637, 5.496, 21.324], [0.392, 7.487, 21.282], [-0.603, 0.473, 21.268], [-1.638, 3.48, 21.278], [-4.626, 2.461, 21.328], [1.391, 4.482, 21.273], [-3.614, 9.484, 21.279]]}}, {"contact_face": "(0001)", "contact_strains_percent": [4.0, 0.1], "area_angstrom2": 80.4, "formula": "As47Ga40P37V45", "electron_barrier_eV": 0.58, "hole_barrier_eV": 0.65, "interface_energy_J_per_m2": 1.88, "rough_electron_barriers_at_the_semiconductors_upper_and_lower_faces_from_the_field_in_its_middle_eV": [0.64, 0.52], "k_mesh": [6, 2, 1], "largest_force_eV_per_angstrom": 0.107, "relaxation_settled": true, "thickest_mixed_layer_angstrom": 0.0, "contact_atoms": 82, "contact_atoms_over_3.6_angstrom_from_the_semiconductors": 56, "structure_from_the_learned_potential": {"lattice_angstrom": [[4.01, 4.01, 0.0], [-12.029, 8.019, 0.0], [6.504, -2.201, 38.498]], "species": ["V", "V", "V", "V", "V", "V", "V", "V", "V", "P", "P", "P", "P", "P", "P", "P", "P", "P", "V", "V", "V", "V", "V", "V", "V", "V", "V", "P", "As", "As", "As", "As", "As", "As", "Ga", "Ga", "Ga", "Ga", "Ga", "As", "As", "As", "As", "As", "Ga", "Ga", "Ga", "Ga", "Ga", "As", "As", "As", "As", "As", "Ga", "Ga", "Ga", "Ga", "Ga", "As", "As", "As", "As", "As", "Ga", "Ga", "Ga", "Ga", "Ga", "As", "As", "As", "As", "As", "Ga", "Ga", "Ga", "Ga", "Ga", "As", "As", "As", "As", "As", "Ga", "Ga", "Ga", "Ga", "Ga", "As", "As", "As", "As", "As", "Ga", "Ga", "Ga", "Ga", "Ga", "As", "As", "As", "As", "As", "Ga", "Ga", "Ga", "Ga", "Ga", "As", "As", "As", "As", "As", "As", "V", "V", "V", "V", "V", "V", "V", "V", "V", "P", "P", "P", "P", "P", "P", "P", "P", "P", "V", "V", "V", "V", "V", "V", "V", "V", "V", "P", "P", "P", "P", "P", "P", "P", "P", "P", "V", "V", "V", "V", "V", "V", "V", "V", "V", "P", "P", "P", "P", "P", "P", "P", "P", "P"], "cartesian_positions_angstrom": [[-2.821, 2.819, -16.358], [-1.92, 5.933, -16.354], [-9.543, 9.556, -16.343], [-0.626, 0.61, -16.342], [0.279, 3.73, -16.341], [-5.025, 5.024, -16.337], [-7.276, 7.292, -16.332], [-6.39, 10.424, -16.33], [-4.112, 8.162, -16.323], [-5.453, 6.836, -14.844], [-7.762, 9.116, -14.834], [-10.846, 8.243, -14.823], [-0.14, 5.545, -14.818], [-8.59, 5.947, -14.822], [-1.044, 2.392, -14.806], [-3.213, 4.593, -14.796], [-2.292, 7.673, -14.782], [2.025, 3.322, -14.757], [-5.034, 5.1, -13.392], [-2.798, 2.823, -13.364], [-6.45, 10.454, -13.373], [-7.217, 7.37, -13.364], [-0.553, 0.545, -13.34], [0.186, 3.771, -13.321], [-9.5, 9.517, -13.296], [-1.932, 5.865, -13.281], [-4.086, 8.071, -13.284], [-5.89, 8.655, -11.964], [-6.86, 5.507, -11.796], [-8.989, 7.684, -11.754], [-8.271, 10.89, -11.568], [0.059, 5.637, -11.54], [-3.818, 6.176, -11.525], [-0.102, 2.15, -11.504], [-6.228, 10.112, -10.074], [-1.874, 5.974, -10.021], [1.904, 2.009, -10.028], [-2.022, 2.0, -9.946], [-5.716, 6.027, -9.752], [-2.033, 4.01, -8.557], [1.988, 3.999, -8.549], [-10.065, 8.05, -8.522], [-1.914, 7.952, -8.52], [-6.017, 8.095, -8.505], [-0.012, 4.005, -7.126], [-3.99, 8.022, -7.11], [3.983, 4.026, -7.09], [-8.029, 8.004, -7.088], [-3.982, 3.983, -7.051], [-0.01, 2.017, -5.681], [-8.014, 6.003, -5.68], [-8.025, 10.025, -5.689], [0.006, 5.986, -5.669], [-4.003, 6.016, -5.683], [-6.015, 10.024, -4.253], [-2.005, 6.015, -4.253], [-6.015, 6.015, -4.253], [2.005, 2.005, -4.253], [-2.005, 2.005, -4.253], [-10.024, 8.019, -2.835], [-6.015, 4.01, -2.835], [-6.015, 8.019, -2.835], [2.005, 4.01, -2.835], [-2.005, 4.01, -2.835], [-4.01, 8.019, -1.418], [0.0, 4.01, -1.418], [-4.01, 4.01, -1.418], [-8.019, 8.019, -1.418], [0.0, 0.0, -1.418], [-8.019, 6.015, 0.0], [0.0, 6.015, 0.0], [-4.01, 6.015, 0.0], [-8.019, 10.024, 0.0], [0.0, 2.005, 0.0], [-2.005, 6.015, 1.418], [2.005, 2.005, 1.418], [-2.005, 2.005, 1.418], [-6.015, 6.015, 1.418], [-6.015, 10.024, 1.418], [-2.005, 8.019, 2.835], [2.005, 4.01, 2.835], [-2.005, 4.01, 2.835], [-6.015, 8.019, 2.835], [-10.024, 8.019, 2.835], [0.0, 4.01, 4.253], [-8.019, 8.019, 4.253], [0.0, 0.0, 4.253], [-4.01, 4.01, 4.253], [-4.01, 8.019, 4.253], [0.037, 6.015, 5.622], [-8.022, 10.014, 5.695], [0.002, 2.006, 5.658], [-4.04, 6.031, 5.692], [-8.066, 6.003, 5.727], [-1.96, 5.984, 6.984], [-1.992, 2.038, 7.059], [-10.041, 9.945, 7.096], [-6.063, 6.053, 7.144], [-6.071, 10.095, 7.207], [-5.833, 3.94, 8.399], [1.982, 4.029, 8.406], [-1.934, 4.057, 8.496], [-9.862, 8.035, 8.661], [-6.11, 8.031, 8.688], [-3.878, 7.793, 9.577], [0.004, 0.067, 9.727], [0.08, 4.049, 9.899], [-3.905, 3.984, 9.912], [-6.858, 7.908, 11.109], [-0.082, 1.999, 11.333], [-4.113, 5.988, 11.35], [0.461, 6.067, 11.376], [-8.802, 10.452, 11.413], [-9.584, 7.252, 11.477], [-7.442, 5.154, 11.5], [-11.457, 7.809, 13.023], [-8.402, 8.689, 13.061], [-6.006, 6.31, 13.068], [-3.793, 4.152, 13.087], [1.485, 2.812, 13.106], [-5.223, 9.53, 13.142], [-1.712, 2.059, 13.141], [-3.067, 7.323, 13.158], [-0.81, 5.06, 13.187], [2.758, 4.226, 14.536], [-5.624, 4.563, 14.547], [-7.877, 6.851, 14.545], [-7.04, 9.998, 14.547], [-10.15, 9.091, 14.559], [-4.809, 7.725, 14.587], [-2.57, 5.497, 14.597], [-0.336, 3.305, 14.6], [-3.499, 2.386, 14.634], [-8.342, 8.652, 16.079], [-11.485, 7.768, 16.084], [-5.24, 9.55, 16.085], [-6.112, 6.391, 16.094], [1.466, 2.868, 16.105], [-2.996, 7.306, 16.111], [-1.668, 1.968, 16.124], [-3.89, 4.189, 16.142], [-0.782, 5.086, 16.151], [0.137, 1.535, 17.612], [-8.775, 10.443, 17.6], [-2.095, 3.759, 17.645], [1.028, 4.65, 17.632], [-4.326, 5.989, 17.625], [-1.213, 6.885, 17.644], [-6.553, 8.208, 17.587], [-7.452, 5.096, 17.6], [-9.677, 7.329, 17.587], [-1.65, 1.96, 19.148], [1.467, 2.848, 19.132], [-3.893, 4.2, 19.156], [-0.766, 5.088, 19.16], [-6.132, 6.424, 19.121], [-3.017, 7.326, 19.14], [-8.346, 8.642, 19.106], [-5.24, 9.542, 19.109], [-11.461, 7.752, 19.116], [2.792, 4.165, 20.649], [-10.135, 9.065, 20.634], [-3.439, 2.404, 20.671], [-0.319, 3.285, 20.662], [-5.698, 4.64, 20.653], [-2.572, 5.536, 20.664], [-7.928, 6.848, 20.634], [-4.822, 7.756, 20.642], [-7.028, 9.962, 20.631]]}, "structure_relaxed_in_r2scan": {"lattice_angstrom": [[4.01, 4.01, 0.0], [-12.029, 8.019, 0.0], [6.501, -2.214, 38.543]], "species": ["V", "V", "V", "V", "V", "V", "V", "V", "V", "P", "P", "P", "P", "P", "P", "P", "P", "P", "V", "V", "V", "V", "V", "V", "V", "V", "V", "P", "As", "As", "As", "As", "As", "As", "Ga", "Ga", "Ga", "Ga", "Ga", "As", "As", "As", "As", "As", "Ga", "Ga", "Ga", "Ga", "Ga", "As", "As", "As", "As", "As", "Ga", "Ga", "Ga", "Ga", "Ga", "As", "As", "As", "As", "As", "Ga", "Ga", "Ga", "Ga", "Ga", "As", "As", "As", "As", "As", "Ga", "Ga", "Ga", "Ga", "Ga", "As", "As", "As", "As", "As", "Ga", "Ga", "Ga", "Ga", "Ga", "As", "As", "As", "As", "As", "Ga", "Ga", "Ga", "Ga", "Ga", "As", "As", "As", "As", "As", "Ga", "Ga", "Ga", "Ga", "Ga", "As", "As", "As", "As", "As", "As", "V", "V", "V", "V", "V", "V", "V", "V", "V", "P", "P", "P", "P", "P", "P", "P", "P", "P", "V", "V", "V", "V", "V", "V", "V", "V", "V", "P", "P", "P", "P", "P", "P", "P", "P", "P", "V", "V", "V", "V", "V", "V", "V", "V", "V", "P", "P", "P", "P", "P", "P", "P", "P", "P"], "cartesian_positions_angstrom": [[-2.805, 2.828, -16.361], [-1.906, 5.941, -16.36], [-9.53, 9.551, -16.349], [-0.611, 0.603, -16.34], [0.287, 3.741, -16.347], [-5.041, 5.039, -16.362], [-7.288, 7.286, -16.344], [-6.379, 10.422, -16.349], [-4.134, 8.182, -16.344], [-5.456, 6.845, -14.842], [-7.75, 9.116, -14.822], [-10.833, 8.229, -14.808], [-0.124, 5.562, -14.813], [-8.594, 5.96, -14.846], [-1.018, 2.388, -14.794], [-3.222, 4.622, -14.81], [-2.336, 7.695, -14.792], [2.036, 3.309, -14.754], [-5.031, 5.07, -13.406], [-2.79, 2.876, -13.368], [-6.406, 10.438, -13.359], [-7.222, 7.358, -13.344], [-0.543, 0.542, -13.329], [0.201, 3.772, -13.322], [-9.511, 9.529, -13.263], [-1.949, 5.891, -13.31], [-4.115, 8.132, -13.285], [-5.894, 8.639, -11.906], [-6.851, 5.488, -11.77], [-8.955, 7.648, -11.702], [-8.25, 10.886, -11.55], [0.07, 5.646, -11.554], [-3.84, 6.192, -11.534], [-0.085, 2.151, -11.488], [-6.221, 10.092, -10.054], [-1.874, 6.001, -10.044], [1.924, 1.989, -10.033], [-2.017, 1.999, -9.952], [-5.732, 6.052, -9.733], [-2.035, 4.026, -8.561], [1.985, 3.994, -8.546], [-10.064, 8.036, -8.504], [-1.919, 7.961, -8.502], [-6.021, 8.102, -8.446], [-0.019, 4.007, -7.131], [-3.981, 8.019, -7.089], [3.982, 4.031, -7.087], [-8.037, 8.002, -7.067], [-3.978, 3.984, -7.053], [-0.013, 2.021, -5.675], [-8.015, 6.003, -5.661], [-8.03, 10.031, -5.677], [0.008, 5.987, -5.666], [-4.003, 6.009, -5.671], [-6.015, 10.024, -4.253], [-2.005, 6.015, -4.253], [-6.015, 6.015, -4.253], [2.005, 2.005, -4.253], [-2.005, 2.005, -4.253], [-10.024, 8.019, -2.835], [-6.015, 4.01, -2.835], [-6.015, 8.019, -2.835], [2.005, 4.01, -2.835], [-2.005, 4.01, -2.835], [-4.01, 8.019, -1.418], [0.0, 4.01, -1.418], [-4.01, 4.01, -1.418], [-8.019, 8.019, -1.418], [0.0, 0.0, -1.418], [-8.019, 6.015, 0.0], [0.0, 6.015, 0.0], [-4.01, 6.015, 0.0], [-8.019, 10.024, 0.0], [0.0, 2.005, 0.0], [-2.005, 6.015, 1.418], [2.005, 2.005, 1.418], [-2.005, 2.005, 1.418], [-6.015, 6.015, 1.418], [-6.015, 10.024, 1.418], [-2.005, 8.019, 2.835], [2.005, 4.01, 2.835], [-2.005, 4.01, 2.835], [-6.015, 8.019, 2.835], [-10.024, 8.019, 2.835], [0.0, 4.01, 4.253], [-8.019, 8.019, 4.253], [0.0, 0.0, 4.253], [-4.01, 4.01, 4.253], [-4.01, 8.019, 4.253], [0.036, 6.014, 5.615], [-8.011, 10.022, 5.681], [0.004, 2.012, 5.652], [-4.042, 6.03, 5.677], [-8.061, 6.006, 5.708], [-1.966, 5.988, 6.968], [-1.996, 2.048, 7.056], [-10.031, 9.958, 7.082], [-6.056, 6.053, 7.135], [-6.057, 10.103, 7.194], [-5.83, 3.94, 8.377], [1.996, 4.037, 8.396], [-1.963, 4.068, 8.478], [-9.846, 8.053, 8.621], [-6.118, 8.04, 8.658], [-3.884, 7.794, 9.552], [0.026, 0.098, 9.731], [0.06, 4.071, 9.864], [-3.92, 3.995, 9.934], [-6.794, 8.0, 11.118], [-0.08, 2.063, 11.305], [-4.144, 6.009, 11.34], [0.453, 6.055, 11.371], [-8.787, 10.44, 11.386], [-9.59, 7.24, 11.471], [-7.447, 5.131, 11.472], [-11.464, 7.774, 13.039], [-8.401, 8.675, 13.051], [-6.059, 6.295, 13.054], [-3.833, 4.162, 13.1], [1.504, 2.796, 13.09], [-5.19, 9.552, 13.134], [-1.712, 2.018, 13.13], [-3.038, 7.316, 13.157], [-0.825, 5.058, 13.183], [2.775, 4.207, 14.542], [-5.638, 4.59, 14.551], [-7.875, 6.853, 14.548], [-7.044, 9.978, 14.548], [-10.148, 9.08, 14.546], [-4.807, 7.725, 14.56], [-2.589, 5.495, 14.584], [-0.328, 3.276, 14.574], [-3.502, 2.371, 14.62], [-8.344, 8.631, 16.094], [-11.482, 7.751, 16.1], [-5.229, 9.552, 16.098], [-6.116, 6.396, 16.108], [1.472, 2.85, 16.109], [-3.007, 7.309, 16.127], [-1.672, 1.957, 16.126], [-3.893, 4.174, 16.139], [-0.789, 5.065, 16.144], [0.134, 1.526, 17.626], [-8.772, 10.433, 17.62], [-2.102, 3.747, 17.642], [1.022, 4.639, 17.634], [-4.329, 5.984, 17.632], [-1.214, 6.872, 17.641], [-6.55, 8.206, 17.607], [-7.449, 5.093, 17.618], [-9.677, 7.319, 17.612], [-1.658, 1.949, 19.158], [1.463, 2.84, 19.15], [-3.902, 4.191, 19.165], [-0.774, 5.077, 19.168], [-6.125, 6.42, 19.151], [-3.015, 7.314, 19.155], [-8.345, 8.637, 19.138], [-5.233, 9.533, 19.138], [-11.462, 7.748, 19.144], [2.79, 4.161, 20.676], [-10.13, 9.06, 20.67], [-3.455, 2.392, 20.676], [-0.331, 3.277, 20.675], [-5.702, 4.631, 20.678], [-2.578, 5.526, 20.674], [-7.923, 6.842, 20.674], [-4.816, 7.746, 20.675], [-7.022, 9.958, 20.668]]}}], "notes_on_the_results": {"notes": ["in cells 1 and 2 the two interfaces together are rich in the semiconductor's anions, as the search could choose among a face's endings and add atoms; a real contact with fewer to draw on could have another barrier", "the search could add or remove atoms at the chemical potentials given, as if from a reservoir, and the interface energy includes what that gained; had the two crystals been their only source, with pure elements left over, the same cells would give 2.57 J/m², or less if those elements reacted in turn", "the calculated gap is 0.2 to 0.4 eV narrower than the measured one"]}, "run_times": ["structure search with the learned potential PET-MAD, 4 runs (161 to 209 atoms): 857 to 1,163 s each on 16 vCPUs (AMD EPYC, Intel Xeon).", "r²SCAN relaxation in our DFT code, 2 runs (161 to 169 atoms): 222 to 322 s each on 16 vCPUs (AMD EPYC).", "r²SCAN single point in our DFT code (161 atoms): 338 s on 60 vCPUs (AMD EPYC).", "r²SCAN single point in our DFT code (169 atoms): 162 s on 60 vCPUs (AMD EPYC)."]}